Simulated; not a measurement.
{"material": "amorphous Ge₂₅In₁₃Se₆₂", "family": "selector and phase-change alloys", "design": {"base": "Se", "second": "Ge", "second_percent": 25, "third": "In", "third_percent": 13, "fourth": null, "fourth_percent": 0}, "nominal_atomic_percent": {"Ge": 25.0, "In": 13.0, "Se": 62.0}, "method": "One cell of this glass, which learned potentials quenched from the melt and DFT then relaxed. One cell's values scatter about the glass's. The melts were cooled under a load, which was chosen to bring six trial glasses near their measured densities. So fast a quench leaves more disorder than a real glass has, and the composition may really crystallise or unmix. VASP then calculated the cells in r²SCAN+rVV10 at one k-point, without spin. A cell counts as relaxed if no force is over 0.15 eV/Å. A learned potential proposes how the ions follow a strain or a field, and directions in which it slides are pinned. That can leave one cell's modulus a fifth too high. The moduli are Voigt's averages, an upper bound. Neighbours are counted within 0.4 Å of the sum of their covalent radii but not across four-membered rings, and their means are over the atoms. The mean bond length averages each kind of bond's median. The formation energy is from the elements' crystals and molecules, whose runs had their own cutoff and k-meshes, with no correction. The electrons' responses are plain r²SCAN's. The spectrum is of independent electrons on a finer mesh, with the empty bands raised by HSE06's shift. Tauc's line is fitted where α is 100,000 to 400,000 per cm. The index is at 1550 nm, from that spectrum alone. The index leaves out the defects' absorption, below the Tauc gap or under 0.25 eV in r²SCAN. A nearly gapless cell's index can be a fifth from the others'.", "check_against_measurements": {"summary": "Against measurements on chalcogenide films and glasses, this method's mean error, and its root-mean-square error in a change, were: density 3% low and 4% (32 cases, and 1 with no value); Young's modulus 14% low and 20% (32 cases); index 7% high and 11% (18 cases); dielectric constant κ 4% high and 24% (8 cases, and 2 with no value); Tauc gap 22% low and 29% (27 cases). Over amorphous materials of all sorts, they were 1% high and 2% for 50 bond lengths, and 1% high and 13% for 53 coordination numbers. Between like materials the Tauc gap did no better than predicting no change. There were too few cases to judge dielectric constant κ. No formation energy or thermal conductivity was compared.", "properties": {"density": {"bar": "met", "least_change_taken_as_resolved": "10%"}, "Young's modulus": {"bar": "missed, with an error in a change of 20%, against a bar of 13% and 44% for predicting no change", "least_change_taken_as_resolved": "22%"}, "refractive index": {"bar": "missed, with an error in a change of 11%, against a bar of 3.5% and 22% for predicting no change", "least_change_taken_as_resolved": "13%"}, "mean bond length": {"bar": "missed, with an error in a change of 2.7% among films, against a bar of 2% and 22% for predicting no change", "least_change_taken_as_resolved": "4%"}, "mean coordination number": {"bar": "missed, with an error in a change of 13% (15% among films), against a bar of 10% and 69% for predicting no change", "least_change_taken_as_resolved": "17%"}}, "failed": {"Tauc gap, between like materials": "an error in a change of 29%, against a bar of 9% and 24% for predicting no change"}}, "atoms_in_the_cell": {"Ge": 25, "In": 12, "Se": 61}, "density_g_per_cm3": 4.654, "youngs_modulus_gpa": 24.239, "mean_coordination": 2.959, "mean_bond_length_angstrom": 2.483, "formation_energy_ev_per_atom": -0.314, "bulk_modulus_gpa": 17.832, "shear_modulus_gpa": 9.517, "failures": [], "structure_from_the_learned_potential": {"cubic_cell_side_angstrom": 14.063, "positions_angstrom": {"Ge": [[3.266, 13.648, 5.172], [5.016, 5.365, 5.114], [2.739, 0.242, 1.587], [11.502, 2.825, 10.678], [9.297, 10.215, 5.97], [5.776, 8.879, 12.302], [9.852, 13.994, 12.127], [7.937, 9.599, 9.251], [5.017, 3.595, 10.677], [3.682, 10.888, 0.69], [12.635, 10.557, 6.333], [1.39, 4.36, 10.518], [1.813, 6.872, 5.803], [4.486, 2.566, 3.462], [6.097, 5.574, 12.558], [7.207, 7.694, 4.591], [0.196, 11.169, 2.359], [11.716, 2.943, 4.03], [11.224, 9.063, 3.56], [11.36, 11.261, 14.029], [12.941, 6.701, 11.446], [13.806, 5.694, 3.712], [2.361, 13.046, 12.171], [0.694, 11.817, 9.089], [0.991, 7.855, 12.47]], "In": [[4.905, 10.896, 7.299], [0.834, 8.009, 8.956], [10.299, 2.928, 7.699], [9.028, 12.521, 1.495], [3.156, 3.411, 7.29], [5.978, 7.306, 1.471], [8.353, 4.082, 4.715], [12.578, 7.272, 0.539], [6.758, 12.936, 10.934], [9.449, 0.746, 4.479], [11.53, 9.018, 8.357], [3.945, 13.953, 8.936]], "Se": [[6.308, 3.977, 2.96], [7.648, 7.278, 12.987], [1.813, 6.789, 3.363], [5.253, 2.487, 8.608], [6.202, 12.983, 8.146], [2.942, 10.78, 12.477], [1.106, 13.94, 13.981], [0.869, 3.417, 8.491], [11.728, 6.563, 2.87], [8.737, 0.316, 10.101], [13.296, 9.889, 0.302], [9.185, 11.281, 8.087], [3.003, 11.316, 9.225], [2.28, 6.624, 10.644], [8.178, 2.013, 6.44], [2.303, 9.768, 2.172], [0.825, 6.172, 0.189], [0.662, 13.674, 10.597], [9.746, 2.797, 2.694], [7.951, 13.831, 13.551], [1.504, 13.993, 3.601], [2.774, 3.59, 4.695], [7.275, 10.069, 4.795], [3.696, 11.35, 5.085], [7.611, 10.509, 11.47], [7.888, 13.006, 3.695], [4.336, 5.965, 0.027], [10.94, 4.566, 5.661], [11.974, 0.842, 5.001], [7.385, 6.068, 6.304], [6.593, 3.231, 12.415], [13.575, 10.022, 10.131], [12.681, 6.6, 8.979], [10.879, 11.688, 5.058], [4.867, 7.687, 3.974], [3.513, 2.437, 1.305], [9.477, 7.883, 9.512], [5.529, 5.852, 10.263], [9.842, 4.273, 9.893], [11.257, 1.742, 12.781], [13.825, 5.696, 6.076], [12.052, 1.425, 8.876], [13.878, 12.496, 7.01], [3.603, 6.105, 7.21], [8.282, 6.911, 2.653], [10.31, 8.089, 5.786], [5.279, 0.684, 4.605], [13.611, 9.481, 4.342], [4.645, 12.968, 1.281], [13.38, 4.222, 11.779], [2.949, 3.211, 11.851], [10.943, 6.973, 12.64], [5.885, 9.878, 0.594], [11.578, 13.159, 1.34], [11.126, 11.989, 11.769], [9.472, 10.081, 0.723], [5.951, 8.77, 8.306], [13.697, 3.48, 2.869], [4.433, 0.145, 11.548], [1.77, 9.009, 6.815], [2.274, 0.611, 7.101]]}}, "structure_relaxed_by_dft": {"cubic_cell_side_angstrom": 14.192, "positions_angstrom": {"Ge": [[3.333, 13.776, 5.225], [5.105, 5.343, 5.218], [2.813, 0.205, 1.608], [11.619, 2.84, 10.727], [9.372, 10.32, 6.069], [5.756, 8.928, 12.43], [9.939, 14.116, 12.196], [7.98, 9.678, 9.376], [5.02, 3.662, 10.746], [3.703, 10.978, 0.737], [12.744, 10.725, 6.436], [1.37, 4.367, 10.567], [1.834, 6.905, 5.859], [4.553, 2.589, 3.482], [6.144, 5.615, 12.666], [7.285, 7.732, 4.651], [0.182, 11.358, 2.376], [11.81, 3.014, 4.061], [11.321, 9.261, 3.642], [11.481, 11.369, 14.101], [13.041, 6.744, 11.553], [13.917, 5.808, 3.782], [2.404, 13.121, 12.306], [0.725, 11.899, 9.189], [0.981, 7.892, 12.559]], "In": [[4.964, 10.998, 7.389], [0.795, 8.042, 9.008], [10.391, 2.915, 7.736], [9.131, 12.597, 1.477], [3.169, 3.432, 7.34], [6.022, 7.33, 1.509], [8.428, 4.103, 4.761], [12.722, 7.463, 0.556], [6.816, 13.051, 11.04], [9.559, 0.738, 4.494], [11.586, 9.108, 8.421], [3.995, 14.085, 9.016]], "Se": [[6.389, 3.988, 2.979], [7.675, 7.344, 13.13], [1.806, 6.866, 3.418], [5.279, 2.515, 8.689], [6.271, 13.097, 8.239], [2.96, 10.846, 12.639], [1.167, 14.034, 14.131], [0.858, 3.422, 8.537], [11.882, 6.793, 2.939], [8.818, 0.278, 10.166], [13.472, 10.061, 0.215], [9.262, 11.352, 8.209], [3.045, 11.428, 9.32], [2.24, 6.645, 10.718], [8.263, 1.994, 6.476], [2.295, 9.926, 2.248], [0.818, 6.309, 0.228], [0.671, 13.711, 10.753], [9.825, 2.832, 2.734], [8.052, 13.954, 13.645], [1.572, 14.058, 3.624], [2.844, 3.629, 4.728], [7.35, 10.116, 4.893], [3.744, 11.47, 5.17], [7.599, 10.592, 11.603], [7.981, 13.121, 3.682], [4.392, 5.977, 0.035], [11.033, 4.596, 5.719], [12.125, 0.886, 4.973], [7.526, 6.113, 6.375], [6.628, 3.261, 12.463], [13.718, 10.092, 10.191], [12.735, 6.663, 9.083], [10.937, 11.87, 5.21], [4.942, 7.681, 4.053], [3.573, 2.403, 1.321], [9.541, 7.985, 9.646], [5.542, 5.926, 10.371], [9.958, 4.284, 9.936], [11.378, 1.736, 12.824], [13.971, 5.73, 6.138], [12.166, 1.428, 8.929], [13.98, 12.645, 7.145], [3.641, 6.15, 7.28], [8.358, 7.044, 2.67], [10.447, 8.218, 5.877], [5.337, 0.658, 4.566], [13.73, 9.693, 4.398], [4.715, 13.059, 1.268], [13.506, 4.231, 11.858], [2.956, 3.266, 11.925], [11.07, 7.06, 12.793], [5.88, 9.911, 0.616], [11.686, 13.24, 1.334], [11.221, 12.116, 11.841], [9.603, 10.148, 0.658], [6.009, 8.847, 8.378], [13.748, 3.629, 2.853], [4.452, 0.135, 11.649], [1.751, 9.066, 6.866], [2.33, 0.63, 7.14]]}}, "run_times": ["melt and quench on a learned NEP in LAMMPS, and an anneal on PET-MAD-S 1.6, 6 runs (96 to 102 atoms): 1,368 to 1,522 s each on 4 vCPUs (AMD EPYC).", "r²SCAN+rVV10 relaxation in VASP, 6 runs (96 to 102 atoms): 329 to 2,188 s each on 16 vCPUs (AMD EPYC, Intel Xeon).", "r²SCAN response to a field in VASP, 4 runs (96 to 102 atoms): 944 to 1,991 s each on 16 vCPUs (AMD EPYC, Intel Xeon).", "r²SCAN+rVV10 force constants in VASP, 4 runs (96 to 102 atoms): 372 to 718 s each on 16 vCPUs (AMD EPYC, Intel Xeon).", "r²SCAN+rVV10 elastic constants in VASP, 6 runs (96 to 102 atoms): 702 to 1,412 s each on 16 vCPUs (AMD EPYC, Intel Xeon).", "HSE06 levels in VASP, 4 runs (96 to 102 atoms): 135 to 265 s each on 16 vCPUs (AMD EPYC, Intel Xeon).", "r²SCAN optical spectrum in VASP, 4 runs (96 to 102 atoms): 388 to 986 s each on 16 vCPUs (AMD EPYC, Intel Xeon)."]}